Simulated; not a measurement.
{"formula": "HgCdTe2", "space_group": "Pmn2_1", "property": "electric field gradients and quadrupole couplings", "method": {"name": "r²SCAN+rVV10", "program": "dft", "known_error": "These runs use's own PAW data, which differ from the ground state's."}, "notes": ["The gradients are for atoms at rest. Vzz is the tensor's principal value of largest size. A coupling is the size of eQVzz/h, for the isotope's tabulated quadrupole moment Q (Stone, IAEA, INDC(NDS)-0833, 2021). A site's number counts its element's sites in the structure's order.", "Spin–orbit coupling is left out, which can move the gradients at and beside Hg and Te. In our tests it moved some heavy elements' by next to nothing, and Bi's in Bi₂Se₃ by over half.", "We haven't compared a gradient at Hg with measurement, so the known error doesn't cover it.", "The remaining notes are on the crystal's structure and ground state.", "The ground state's two gaps alone don't show whether spin–orbit coupling has inverted the bands.", "With spin–orbit coupling a gap in r²SCAN+rVV10 is usually too narrow, unless the bands are inverted, so it needn't be nearer the real one than the gap without."], "caution": "The crystal's structure or ground state is in some doubt; see the notes after the results.", "structure": {"cell": {"a": 4.604, "b": 7.965, "c": 7.568}, "sites": [["Hg", "2a", 0, 0.0829, 0], ["Cd", "2a", 0, 0.4177, 0.4997], ["Te", "2a", 0, 0.0841, 0.3739], ["Te", "2a", 0, 0.4173, 0.8729]], "relaxed_in": "r²SCAN+rVV10", "starting_structure": "a calculated one from the Alexandria database"}, "values": {"sites": {"Hg": {"Vzz_1e21_V_per_m2": 0.23, "asymmetry": 0.73, "Vzz_axis": "at 85° to its shortest bond (to Te)", "isotope": "201Hg", "quadrupole_coupling_size_MHz": 2.11, "highest_NQR_line_MHz": 1.15}, "Cd": {"Vzz_1e21_V_per_m2": 0.25, "asymmetry": 0.71}, "Te1": {"Vzz_1e21_V_per_m2": -8.7, "asymmetry": 0.17}, "Te2": {"Vzz_1e21_V_per_m2": 7.16, "asymmetry": 0.21}}}, "ground_state": {"method": "r²SCAN+rVV10", "program": "dft", "energy_above_hull_meV_per_atom": 9, "magnetic_order": "none"}, "notes_on_the_results": {"notes": ["The remaining notes are on the crystal's structure and ground state.", "In r²SCAN+rVV10, a gap as narrow as this crystal's is often half the real one, or less."]}, "run_times": {"this_property": ["r²SCAN+rVV10 single point with electric field gradients (8 atoms, 144 k-points): 30 s on 4 vCPUs (Intel Xeon)."]}}